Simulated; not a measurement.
{"formula": "Tb3Fe5O12", "space_group": "Ia-3d", "property": "relaxed structure and ground state", "method": {"name": "AM05", "program": "VASP 6.6.1", "in_general": "The crystal is relaxed with density functional theory in VASP, a plane-wave PAW code, using AM05, a GGA functional, with spin. DFT starts from a learned potential's guess (PET-MAD or PET-OMat) where that lies near the starting structure, and from the starting structure too where the guess goes far. A few collinear magnetic orders are tried wherever a moment survives, and the relaxation keeps the starting symmetry unless such an order lowers it. All this is at 0 K, for perfectly ordered crystals, without zero-point energy, spin–orbit coupling, a Hubbard U or long-range dispersion forces. VASP gives the energies, forces and stresses, and our own optimiser moves the atoms and the cell, with the stress corrected for the finite cutoff.", "caveats": ["Holding 4f in the core can leave false steps in formation energy against La and Lu, which keep it in the valence. We haven't measured them in AM05. A frozen 4f shell overstates the lanthanides' contraction. In our r²SCAN tests against measured cells, insulators' volumes were typically 2% too large with Pr or Nd and 1 to 2% too small with Dy to Tm, against 0.5% too large with Y, La or Lu.", "Tb's filled 4f level can really lie above the anions' bands, and narrow the gap greatly. Tb₂O₃'s measured optical gap is 3.8 eV (quoted by Gillen et al., arXiv:1208.0503), while in our test HSE06 gave 5.1 with that shell frozen.", "Our PAW files hold the 4f electrons of Tb in the core, as those of a trivalent ion, so its 4f moments and levels are left out unless a method treats that shell by name."]}, "notes": ["Tb is calculated as trivalent, with its 4f electrons held in the core, so their moment and levels are left out."], "structure": {"cell": {"a": 12.282}, "sites": [["Tb", "24c", 0.125, 0, 0.25], ["Fe", "16a", 0, 0, 0], ["Fe", "24d", 0.375, 0, 0.25], ["O", "96h", 0.0278, 0.0563, 0.6499]], "relaxed_in": "AM05", "starting_structure": "a measured one from the Crystallography Open Database", "before_relaxation": {"space_group": "Ia-3d", "cell": {"a": 12.435}, "sites": [["Tb", "24c", 0.125, 0, 0.25], ["Fe", "16a", 0, 0, 0], ["Fe", "24d", 0.375, 0, 0.25], ["O", "96h", 0.0271, 0.0562, 0.6495]]}}, "values": {"volume_Å3_per_atom": 11.58, "density_g_per_cm3": 6.8, "band_gap_eV": 0.44, "least_direct_gap_eV": 0.54, "magnetic_order_without_4f_moments": "ferrimagnetic", "net_spin_moment_without_4f_moments_μB_per_formula_unit": 5.0, "largest_atomic_spin_moment_without_4f_moments_μB": 3.44}, "measured": ["Measured at an unlisted temperature: a = 12.435 Å (Izvestiya Akademii Nauk SSSR, Neorganicheskie Materialy 9, 809, 1973; COD 1525935). The relaxed volume is 3.6% smaller. In the measured cell, the relaxed fractional coordinates put every atom within 0.01 Å of its measured place."], "notes_on_the_results": {"notes": ["Relaxed Tb₃Fe₅O₁₂: space group Ia-3d, 80 atoms in the primitive cell, 11.58 Å³ per atom, 6.80 g/cm³", "Neighbours: Tb has 8 O (4 at 2.35 and 4 at 2.42 Å). Fe1 has 6 O at 2.00 Å [FeO₆ octahedron, angles 84 to 96°]. Fe2 has 4 O at 1.85 Å [FeO₄ tetrahedron, angles 100 to 115°]. O has 2 Fe at 1.85 and 2.00 Å (126° apart) and 2 Tb at 2.35 and 2.42 Å. The shortest Tb–Fe distance is 3.07 Å, Fe–Fe 3.43 Å and Tb–Tb 3.76 Å.", "Elemental O couldn't be calculated in AM05, so there is no formation energy.", "Holding 4f in the core can leave false steps in formation energy against La and Lu, which keep it in the valence. We haven't measured them in AM05. A frozen 4f shell overstates the lanthanides' contraction. In our r²SCAN tests against measured cells, insulators' volumes were typically 2% too large with Pr or Nd and 1 to 2% too small with Dy to Tm, against 0.5% too large with Y, La or Lu. Tb's filled 4f level can really lie above the anions' bands, and narrow the gap greatly. Tb₂O₃'s measured optical gap is 3.8 eV (quoted by Gillen et al., arXiv:1208.0503), while in our test HSE06 gave 5.1 with that shell frozen.", "Magnetism: undecided, since a doubled cell would be over our limit of 80 atoms, and so no order that alternates from cell to cell was tried. The results here are for the lowest order that was found without doubling the cell, which is ferrimagnetic, with a net moment of 5.00 μB per formula unit (μ₀M = 0.252 T). Spins are opposed in all of the Fe1–Fe2 pairs at 3.43 Å and in none of the Fe2–Fe2 pairs at 3.76 Å. The moments within atomic spheres, whose radii are about 0.4 of each atom's shortest bond and so grow with it, are Fe1 −3.44, Fe2 3.23, O 0.09 μB. Tb's 4f moment is left out, since its 4f electrons are held in the core.", "This is the lowest state found from 20 collinear starts. On one structure close to the final one, rougher runs with fewer k-points give the states these energies in meV per Fe, by the share of Fe1–Fe2 pairs that are opposed: this order (all at 3.43 Å), −337; half at 3.43 Å, −139; parallel (1.6 to 3.2 μB on Fe), 0. With each relaxed and with the full k-points, this state lies 243 meV per Fe below parallel spins. In the list, the state at 0 is a metal.", "Band gap (AM05): 0.44 eV, from the top of the valence bands at Γ in the majority spin to the bottom of the conduction bands at Γ in the other. The least direct gap within one spin is 0.54 eV, at Γ."]}, "run_times": {"this_calculation": ["The learned potential PET-OMat, first guess at the structure, which DFT may not use (80 atoms): 15 s on 4 vCPUs (AMD EPYC).", "VASP, AM05 single point, 24 runs (80 atoms): from 6.4 min (3×3×3 k-mesh, light settings) to 4.0 h (4×4×4 k-mesh, spin-polarised) on 32 vCPUs, summing to 18 h.", "The learned potential PET-OMat, finite-difference Hessian to precondition DFT's relaxation, 7 runs (80 atoms): 9 to 26 s each on 4 vCPUs (AMD EPYC), summing to 2.0 min.", "VASP, AM05 relaxation, 6 runs (80 atoms, spin-polarised): from 2.6 h (3×3×3 k-mesh, 5 steps) to 6.1 h (4×4×4 k-mesh, 5 steps) on 32 vCPUs (AMD EPYC), summing to 25 h.", "VASP, AM05 relaxation, unfinished (80 atoms, 4×4×4 k-mesh, spin-polarised): 5.0 h on 32 vCPUs (AMD EPYC).", "VASP, AM05 single point with band energies (80 atoms, 3×3×3 k-mesh, bands at 24 k-points, spin-polarised): 2.4 h on 32 vCPUs (AMD EPYC).", "Together these used 1615 vCPU-hours."]}}